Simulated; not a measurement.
{"formula": "BaGe2", "space_group": "Pnma", "property": "surface energy and band edges", "of": {"face": "(1 0 1)", "termination": "2 Ge, with Ba at 0.11 Å beneath it as cut"}, "method": {"name": "r²SCAN on a slab, with HSE06 for the band edges that are marked so", "program": "dft", "known_error": "In our tests on ten faces, ionisation energies were on average 0.4 eV off in HSE06 and 0.8 in r²SCAN, and up to 1.1 and 1.7 too low (MgO), and seven faces' affinities 0.3 and 0.4 eV off on average, and up to 0.9 and 1.2; the surface energy is untested."}, "notes": ["The band edges are the crystal's own, and leave out the face's states in the gap.", "The cut breaks 23.6 Ba–Ge (3.43 to 3.75 Å) bonds per nm², for the two new faces together.", "The slab is bare and stoichiometric. A learned potential (PET-OMat) chose its cut and starting positions, from which r²SCAN relaxed it, with its middle held. A reconstruction may have been missed."], "structure": {"cell": {"a": 9.181, "b": 6.844, "c": 11.704}, "sites": [["Ba", "4c", 0.0137, 0.25, 0.1918], ["Ba", "4c", 0.3457, 0.25, 0.9057], ["Ge", "4c", 0.1955, 0.25, 0.4608], ["Ge", "4c", 0.422, 0.25, 0.5908], ["Ge", "8d", 0.1933, 0.0647, 0.6482]], "relaxed_in": "r²SCAN", "starting_structure": "a calculated one from the Materials Project", "slab": {"atoms": 72, "thickness_A": 21.7, "surface_cell": {"a": 6.84, "b": 14.88, "gamma": 90.0}}}, "values": {"surface_energy_J_per_m2": 0.61, "ionisation_energy_eV": 3.97, "electron_affinity_eV": 3.16, "ionisation_energy_hse06_eV": 4.08, "electron_affinity_hse06_eV": 3.08, "gap_at_face_eV": 0.53, "filled_surface_states_above_valence_top_eV": 0.29, "tensile_surface_stress_averaged_over_directions_N_per_m": 0.3, "outer_atoms_move_out_from_slab_middle_A": {"Ge": 0.01}}, "ground_state": {"method": "r²SCAN", "program": "dft", "energy_above_hull_meV_per_atom": 0, "magnetic_order": "none"}, "notes_on_the_results": {"notes": ["Another cut of this face gives 0.54 J/m².", "The remaining notes are on the crystal's structure and ground state.", "At its size, the gap in r²SCAN is typically 20 to 40% too narrow, by our tests, and can be under half the real one."]}, "run_times": {"this_property": ["The learned potential PET-OMat, first guess at the structure, which DFT may not use (24 atoms): 9 s on 4 vCPUs (AMD EPYC).", "The learned potential PET-OMat, screening and relaxations of candidate slabs, 4 runs (at most 128 atoms): from 65 s (1 face) to 5.8 min (13 faces) on 16 vCPUs, summing to 9.2 min.", "r²SCAN relaxation in a fixed cell (24 atoms, 12 k-points, cell with vacuum, 5 steps): 49 s on 4 vCPUs (Intel Xeon 6975P-C).", "r²SCAN relaxation in a fixed cell, 9 runs (cell with vacuum): from 44 s (48 atoms, 8 k-points, 5 steps) to 2.0 min (72 atoms, 8 k-points, 6 steps) on 16 vCPUs (AMD EPYC), summing to 11 min.", "r²SCAN single point, 4 runs (24 atoms): from 38 s to 71 s (both of those: 60 k-points) on 4 vCPUs, summing to 3.2 min.", "r²SCAN single point, 14 runs: from 16 s (24 atoms, 50 k-points) to 74 s (72 atoms, 10 k-points, cell with vacuum) on 16 vCPUs (AMD EPYC), summing to 9.4 min.", "r²SCAN single point with band energies, 5 runs (bands at 14 k-points, cell with vacuum): from 93 s (48 atoms, 20 k-points) to 2.7 min (72 atoms, 10 k-points) on 16 vCPUs (AMD EPYC), summing to 11 min.", "r²SCAN single point with band energies, 2 runs (24 atoms, bands at 1 k-point): 26 s (24 k-points) and 35 s (32 k-points) on 4 vCPUs (AMD EPYC).", "HSE06 single point with band energies (24 atoms, 18 k-points, bands at 3 k-points): 37 s on 32 vCPUs (AMD EPYC).", "HSE06 single point, 5 runs (6 k-points, cell with vacuum): from 78 s (24 atoms) to 6.2 min (48 atoms) on 16 vCPUs (AMD EPYC), summing to 19 min.", "Together these used 17 vCPU-hours.", "These runs were for 5 cuts of its faces together."]}}